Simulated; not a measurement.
{"formula": "CuMn3Cl8", "space_group": "C2/m", "property": "orbital make-up of the electronic states", "method": {"name": "r²SCAN+U+rVV10 (U = 1.7 eV on Mn), with Löwdin's projections of the states", "program": "our DFT code", "known_error": "In our tests on eleven compounds of Cr to Ni, VASP's U, which acts on other orbitals than our DFT code's, gave the d states 1 to 9 points more of the valence edge, in one made the lowest empty state another band's, and moved the d states' centre up by up to 0.4 eV and the anion's p down by up to 0.6 in the five where those were compared, while another choice of orbitals often changes a share by 10 to 60% of itself."}, "notes": ["Our DFT code projects the states on free atoms' orbitals, made orthogonal by Löwdin's method, and our own script averages over energy, so counts and shares are approximate.", "A shell's centre is the mean energy of the middle 80% of its filled states, over all its element's atoms, and its marks are the means around their 10% and 90% points. Its count includes its share of the bonds, so a formally empty shell has one too.", "Energies are from the valence-band top, and states are counted down to −12 eV, or −17 for Cl 3p. A shell may have gaps between its marks, so its centre is a mean and needn't be a level. Weight in a distant band can pull a mark far out, and the centre too.", "The U lowers the filled states of the shell that it acts on and raises the empty ones, so these figures depend on its size.", "The shares of the highest filled and the lowest empty state are means over any states that are degenerate with them. Those within 0.3 eV can differ, since a flatter band nearby can outweigh that state.", "The rest of the states lies in shells that aren't named, such as most elements' outer s, or in no orbital, as between the atoms. Most metals' empty p shells aren't projected on, so their neighbours' counts and shares take in part of that weight.", "The remaining notes are on the crystal's structure and ground state.", "r²SCAN binds monovalent Cu in halides too weakly against divalent Cu and the metal, by 0.3 to 0.5 eV for each Cu atom in our tests against measurement. So it makes the real CuCl, CuBr and CuI unstable, and halides with less Cu too stable.", "r²SCAN+U+rVV10 can choose the wrong magnetic order, or give one to a crystal that really has none."], "caution": "The crystal's structure or ground state is in some doubt; see the notes after the results.", "structure": {"cell": {"a": 12.458, "b": 7.373, "c": 7.222, "beta": 126.66}, "sites": [["Cu", "2a", 0, 0, 0], ["Mn", "2b", 0, 0.5, 0], ["Mn", "4e", 0.25, 0.25, 0], ["Cl", "4i", 0.2288, 0, 0.2291], ["Cl", "4i", 0.247, 0, 0.7579], ["Cl", "8j", 0.0003, 0.2511, 0.7592]], "relaxed_in": "r²SCAN+U+rVV10 (U = 1.7 eV on Mn)", "starting_structure": "a calculated one from the Alexandria database"}, "values": {"filled_shells": {"Cu 3d": {"electrons_per_atom": 9.4, "centre_eV": -2.48, "lower_mark_eV": -4.3, "upper_mark_eV": -0.9}, "Mn 3d": {"electrons_per_atom": 5.2, "centre_eV": -2.93, "lower_mark_eV": -4.4, "upper_mark_eV": -0.8}, "Cl 3p": {"electrons_per_atom": 5.6, "centre_eV": -2.79, "lower_mark_eV": -4.5, "upper_mark_eV": -0.9}}, "shares_within_0.3_eV_of_the_valence_band_top_percent": {"Cl 3p": 62, "Mn 3d": 27, "Cu 3d": 11, "the rest": 1}, "shares_within_0.3_eV_of_the_conduction_band_bottom_percent": {"Cu 3d": 55, "Cl 3p": 42, "Mn 3d": 1, "the rest": 2}, "shares_of_the_highest_filled_state_percent": {"Cl 3p": 66, "Mn 3d": 31, "Cu 3d": 2, "the rest": 1}, "shares_of_the_lowest_empty_state_percent": {"Cu 3d": 58, "Cl 3p": 38, "Mn 3d": 1, "the rest": 3}}, "ground_state": {"method": "r²SCAN+U+rVV10", "program": "our DFT code", "energy_above_hull_meV_per_atom": 22, "magnetic_order": "antiferromagnetic"}, "notes_on_the_results": {"notes": ["The remaining notes are on the crystal's structure and ground state.", "The electrons with a U may settle in several states, and this is the lowest that a search found in this cell.", "The crystal has moments on Cu, which has no U, and in our tests on such compounds the gap in r²SCAN+U+rVV10 was typically a third of HSE06's."]}, "run_times": {"this_property": ["Our DFT code, r²SCAN+U+rVV10 single point with density of states (24 atoms, 75 k-points, 405-point k-mesh for the density of states, spin-polarised): 2.5 min on 16 vCPUs (Intel Xeon)."]}}